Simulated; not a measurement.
{"material": "Pm-3m TiRu(111) on I4/mcm CuAl₂(110)", "family": "joints between two conductors", "design": {"substrate": "CuAl2", "film": "TiRu", "fit": 1}, "method": "One abrupt interface between two stoichiometric slabs in vacuum, at 0 K, with the film strained to the substrate. Indices are on the axes of each space group's standard setting. Each crystal was relaxed beforehand in r²SCAN+rVV10 in VASP. The learned potential PET-MAD ranked its faces and endings, and with D3 chose the arrangement, and but for magnetic metals and some other magnets set the film's thinning and inner displacements and each slab's far face, which DFT holds as they are. r²SCAN+rVV10 in our DFT code (PAW, 480 eV, dipole correction) relaxed up to 6 Å on each side of the interface, and the same atoms of each slab alone, for up to three pairs of endings. The values are those of the pair with the highest work of separation less the cost of its two cuts, which is the potential's less what the bare slabs gain in DFT.", "check_against_measurements": {"summary": "The works were compared with published values for 30 pairs. The 6 pairs of solid elements, whose values rest on estimated surface energies, were 0.27 J/m² off (root mean square), but the 24 of a metal on a carbide, nitride or boride, mostly measured as liquid drops and then raised by 28% (the median by which the solid metals' calculated surface energies exceed their liquids' measured surface tensions), were 1.3 J/m² too high on average, and their differences hardly beat predicting none (1.15 against 1.26 J/m²). The work functions of 41 faces, nearly all of elements, were 0.31 eV off, and 0.11 eV too low on average. Works between other compounds, and the distance, are unchecked. About a fifth of the library was added after this comparison: most of its magnets, ordered alloys and semimetals, every crystal of over 24 atoms, and those with Pr, Nd or a noble gas.", "properties": {"work of separation": {"bar": "missed, with an error in a change of 1.18 J/m², against a bar of 0.45 and 1.44 for predicting no change", "least_change_taken_as_resolved": "1.45 J/m²"}, "contact potential": {"bar": "missed, with an error in a change of 0.41 eV, against a bar of 0.30 and 0.82 for predicting no change", "least_change_taken_as_resolved": "0.45 eV"}}}, "warnings": ["Nothing tests how far the two crystals would react in time, or whether this interface could be grown. Other faces, endings or oxygen contents can give very different values."], "caution": "Some of these results are doubtful; see the notes after them.", "substrate": {"formula": "CuAl2", "space_group": "I4/mcm", "lattice_lengths_A": [5.99, 5.99, 4.791], "face": "(110)", "cells_in_the_ending": 1, "outer_planes_before_relaxing": "Al₂, Al at 1.3 Å, Cu₂ at 2.1 Å, Al at 2.9 Å", "on_the_relaxed_bare_face": "each element's outermost atom lies at a depth of 0.0 Å for Al and 2.2 Å for Cu", "bare_work_function_eV": 4.49}, "film": {"formula": "TiRu", "space_group": "Pm-3m", "lattice_lengths_A": [3.064, 3.064, 3.064], "face": "(111)", "cells_in_the_ending": 1, "outer_planes_before_relaxing": "Ru, Ti at 0.9 Å, Ru at 1.8 Å, Ti at 2.7 Å", "on_the_relaxed_bare_face": "each element's outermost atom lies at a depth of 0.0 Å for Ru and 0.7 Å for Ti", "note": "The lattice lengths are the unstrained crystal's, and the bare levels the strained film's.", "bare_work_function_eV": 4.26}, "fit": "4 cells of TiRu(111) on 3 of CuAl₂(110), with [1-10] along [1-13], in 60.9 Å² and 110 atoms; the film is strained by −2.2% and −4.2% in the plane and +3.4% along its normal", "values": {"work_of_separation_J_per_m2": 4.75, "shortest_distance_across_A": 2.34, "contact_potential_eV": -0.22}, "standard_errors": {}, "definitions": {"work_of_separation_J_per_m2": "The energy to part the interface into two relaxed slabs, with the film still strained.", "shortest_distance_across_A": "The shortest distance between an atom of the substrate and one of the film.", "contact_potential_eV": "The film's work function less the substrate's, on the bare faces that join."}, "search": ["the learned potential PET-MAD, with D3's dispersion, relaxed 32 placings of 4 pairs of endings, and has a work of separation of 4.89 J/m² for this one", "CuAl₂ ends, before relaxing and in one cell of its face, in Al₂, Al at 1.3 Å, Cu₂ at 2.1 Å, Al at 2.9 Å", "TiRu ends, before relaxing and in one cell of its face, in Ru, Ti at 0.9 Å, Ru at 1.8 Å, Ti at 2.7 Å"], "other_endings": ["in the same DFT with CuAl₂ ending in Al, Cu₂ at 0.8 Å, Al at 1.5 Å, Al₂ at 2.9 Å, which ranks 0.45 J/m² behind: contact potential −0.13 eV and work of separation 4.27 J/m², with a bare work function of 4.40 eV for CuAl₂ and Ru–Cu nearest across (its joined cell's furthest atom, of Al, moved 2.52 Å; less sure, for a rearranged joined cell)", "in the same DFT with CuAl₂ ending in Al, Cu₂ at 0.8 Å, Al at 1.5 Å, Al₂ at 2.9 Å and TiRu ending in Ti, Ru at 0.9 Å, Ti at 1.8 Å, Ru at 2.7 Å, which ranks 1.58 J/m² behind: contact potential −0.99 eV and work of separation 3.14 J/m², with a bare work function of 4.40 eV for CuAl₂, a bare work function of 3.40 eV for TiRu and Ti–Cu nearest across (its joined cell's furthest atom, of Al, moved 2.49 Å; less sure, for a rearranged joined cell)"], "bonding": "shortest distance across 2.34 Å (Ru–Al, the film's atom first); contacts within 1.17 times their covalent radii and 0.7 Å of both atoms' shortest: Ru–Al 36.1 per nm² at 2.34–2.98 Å, Ti–Al 23.0 per nm² at 2.64–3.11 Å, Ru–Cu 3.3 per nm² at 2.85–2.92 Å", "structure": {"cell_A": [[7.187, 4.236, 0.0], [-7.187, 4.236, 0.0], [0.0, 0.0, 38.4]], "symbols": "Al Cu Cu Al Al Al Al Cu Cu Al Al Al Al Cu Cu Al Al Al Al Cu Cu Al Al Al Al Cu Cu Al Al Al Al Cu Cu Al Al Al Al Cu Cu Al Al Al Al Cu Cu Al Al Al Al Cu Cu Al Al Al Ti Ru Ti Ru Ti Ru Ti Ru Ti Ru Ti Ru Ti Ru Ti Ru Ti Ru Ti Ru Ti Ru Ti Ru Ti Ru Ti Ru Ti Ru Ti Ru Ti Ru Ti Ru Ti Ru Ti Ru Ti Ru Ti Ru Ti Ru Ti Ru Ti Ru Ti Ru Ti Ru Ti Ru", "substrate_atoms": 54, "positions_from_the_learned_potential_A": [[2.39, 6.36, 7.19], [-5.99, 4.24, 7.63], [-3.59, 4.24, 7.63], [-0.0, 6.35, 8.34], [-4.79, 3.49, 9.73], [2.39, 4.99, 9.73], [0.0, 6.35, 11.07], [-3.59, 4.24, 11.82], [-5.99, 4.24, 11.82], [2.4, 6.35, 12.59], [-0.02, 7.71, 13.98], [-0.06, 4.97, 14.02], [2.21, 6.24, 15.05], [-5.98, 4.19, 16.07], [-3.59, 4.26, 15.86], [-0.12, 6.36, 17.21], [2.55, 6.82, 17.41], [1.36, 4.8, 18.75], [-2.4, 6.36, 7.19], [3.59, 4.24, 7.63], [5.99, 4.24, 7.63], [2.4, 2.12, 8.34], [4.79, 3.49, 9.73], [-2.4, 4.99, 9.73], [2.4, 2.12, 11.07], [5.99, 4.24, 11.82], [3.59, 4.24, 11.82], [-2.4, 6.35, 12.59], [2.4, 3.49, 14.0], [-4.82, 5.04, 13.9], [-2.29, 6.43, 15.38], [3.62, 4.22, 16.17], [6.05, 4.29, 16.7], [2.53, 2.08, 16.91], [-2.42, 7.05, 18.52], [-2.42, 2.79, 18.8], [-0.0, 2.12, 7.19], [-1.2, 4.24, 7.63], [1.2, 4.24, 7.63], [-2.4, 2.12, 8.34], [-0.0, 3.49, 9.73], [-0.0, 0.75, 9.73], [-2.4, 2.12, 11.07], [1.2, 4.24, 11.82], [-1.2, 4.24, 11.82], [0.0, 2.12, 12.59], [-2.37, 3.46, 13.87], [4.81, 4.86, 13.97], [0.17, 2.09, 15.2], [-1.23, 4.3, 16.34], [1.19, 4.24, 16.17], [-2.36, 2.11, 16.16], [-0.03, 2.6, 17.79], [-5.94, 4.67, 18.68], [0.1, 6.94, 31.21], [-1.11, 4.82, 30.3], [-2.32, 6.94, 29.54], [0.08, 6.94, 28.54], [-1.13, 4.82, 27.66], [-2.33, 6.94, 26.73], [0.06, 6.94, 25.83], [-1.14, 4.83, 24.91], [-2.34, 6.94, 24.0], [0.04, 6.94, 23.09], [-1.16, 4.84, 22.14], [-2.36, 6.94, 21.24], [0.0, 6.94, 20.26], [-1.1, 4.85, 19.37], [-3.49, 4.82, 31.21], [2.48, 6.94, 30.3], [-5.91, 4.82, 29.54], [-3.52, 4.82, 28.54], [2.47, 6.94, 27.66], [-5.92, 4.82, 26.73], [-3.54, 4.83, 25.83], [2.45, 6.94, 24.91], [-5.94, 4.83, 24.0], [-3.54, 4.84, 23.1], [2.44, 6.95, 22.22], [-5.95, 4.83, 21.33], [-3.54, 4.87, 20.23], [2.42, 6.93, 19.73], [3.69, 4.82, 31.21], [2.48, 2.7, 30.3], [1.28, 4.82, 29.54], [3.67, 4.82, 28.54], [2.47, 2.71, 27.66], [1.26, 4.82, 26.73], [3.65, 4.83, 25.83], [2.45, 2.71, 24.91], [1.24, 4.82, 24.0], [3.65, 4.82, 23.1], [2.45, 2.69, 22.17], [1.23, 4.8, 21.33], [3.66, 4.81, 20.28], [2.38, 2.65, 19.43], [0.1, 2.7, 31.21], [6.07, 4.82, 30.3], [-2.32, 2.71, 29.54], [0.08, 2.7, 28.54], [6.06, 4.82, 27.66], [-2.33, 2.71, 26.73], [0.06, 2.71, 25.83], [6.05, 4.83, 24.91], [-2.33, 2.71, 24.0], [0.05, 2.71, 23.12], [6.03, 4.82, 22.16], [-2.34, 2.73, 21.35], [0.04, 2.71, 20.4], [6.04, 4.89, 19.48]], "relaxed_positions_A": [[2.39, 6.36, 7.19], [-5.99, 4.24, 7.63], [-3.59, 4.24, 7.63], [-0.0, 6.35, 8.34], [-4.79, 3.49, 9.73], [2.39, 4.99, 9.73], [0.0, 6.35, 11.07], [-3.59, 4.24, 11.82], [-5.99, 4.24, 11.82], [2.4, 6.35, 12.59], [-0.02, 7.72, 14.01], [-0.07, 4.97, 14.05], [2.21, 6.27, 15.06], [-5.96, 4.19, 16.11], [-3.58, 4.29, 15.9], [-0.12, 6.46, 17.41], [2.57, 6.77, 17.45], [1.37, 4.73, 18.81], [-2.4, 6.36, 7.19], [3.59, 4.24, 7.63], [5.99, 4.24, 7.63], [2.4, 2.12, 8.34], [4.79, 3.49, 9.73], [-2.4, 4.99, 9.73], [2.4, 2.12, 11.07], [5.99, 4.24, 11.82], [3.59, 4.24, 11.82], [-2.4, 6.35, 12.59], [2.4, 3.49, 13.99], [-4.81, 5.03, 13.9], [-2.29, 6.45, 15.44], [3.61, 4.28, 16.11], [6.05, 4.34, 16.7], [2.56, 2.14, 16.99], [-2.44, 6.99, 18.63], [-2.41, 2.73, 18.87], [-0.0, 2.12, 7.19], [-1.2, 4.24, 7.63], [1.2, 4.24, 7.63], [-2.4, 2.12, 8.34], [-0.0, 3.49, 9.73], [-0.0, 0.75, 9.73], [-2.4, 2.12, 11.07], [1.2, 4.24, 11.82], [-1.2, 4.24, 11.82], [0.0, 2.12, 12.59], [-2.41, 3.47, 13.87], [4.8, 4.92, 13.95], [0.19, 2.08, 15.23], [-1.25, 4.37, 16.57], [1.17, 4.25, 16.18], [-2.34, 2.16, 16.2], [-0.02, 2.55, 17.84], [-5.89, 4.63, 18.75], [0.11, 6.89, 31.3], [-1.11, 4.77, 30.39], [-2.31, 6.89, 29.64], [0.08, 6.89, 28.64], [-1.12, 4.78, 27.76], [-2.32, 6.89, 26.82], [0.07, 6.9, 25.92], [-1.13, 4.78, 25.01], [-2.33, 6.9, 24.1], [0.05, 6.89, 23.18], [-1.15, 4.79, 22.26], [-2.35, 6.9, 21.34], [0.0, 6.89, 20.35], [-1.11, 4.81, 19.46], [-3.49, 4.78, 31.3], [2.49, 6.89, 30.39], [-5.9, 4.78, 29.64], [-3.51, 4.77, 28.64], [2.47, 6.9, 27.76], [-5.91, 4.78, 26.82], [-3.53, 4.78, 25.92], [2.46, 6.9, 25.01], [-5.93, 4.78, 24.1], [-3.53, 4.78, 23.18], [2.44, 6.9, 22.31], [-5.94, 4.78, 21.41], [-3.53, 4.81, 20.33], [2.43, 6.87, 19.78], [3.7, 4.78, 31.3], [2.49, 2.66, 30.39], [1.29, 4.78, 29.64], [3.68, 4.77, 28.64], [2.47, 2.66, 27.76], [1.27, 4.78, 26.82], [3.66, 4.78, 25.92], [2.46, 2.66, 25.01], [1.26, 4.78, 24.1], [3.66, 4.77, 23.18], [2.46, 2.65, 22.27], [1.24, 4.76, 21.42], [3.67, 4.75, 20.36], [2.39, 2.61, 19.55], [0.11, 2.66, 31.3], [6.08, 4.77, 30.39], [-2.31, 2.66, 29.64], [0.08, 2.66, 28.64], [6.07, 4.78, 27.76], [-2.32, 2.66, 26.82], [0.07, 2.66, 25.92], [6.06, 4.78, 25.01], [-2.33, 2.66, 24.1], [0.06, 2.66, 23.2], [6.04, 4.77, 22.26], [-2.34, 2.67, 21.42], [0.04, 2.66, 20.48], [6.06, 4.81, 19.51]], "largest_force_eV_per_A": 0.028}, "notes_on_the_results": {"warnings": ["The joined cell has rearranged, moving an atom of Al in CuAl₂ by 2.4 Å, and another search could end elsewhere."]}, "run_times": ["structure search with the learned potential PET-MAD and D3 (110 atoms): 166 s on 16 vCPUs (Intel Xeon).", "r²SCAN+rVV10 relaxation of a slab in our DFT code, 7 runs (54 to 110 atoms): 38 to 181 s each on 16 vCPUs (AMD EPYC, Intel Xeon).", "r²SCAN+rVV10 single point of a slab in our DFT code, 3 runs (110 atoms): 175 to 230 s each on 60 vCPUs (Intel Xeon).", "r²SCAN+rVV10 single point of a slab in our DFT code, 4 runs (54 to 56 atoms): 68 to 145 s each on 16 vCPUs (AMD EPYC, Intel Xeon)."]}